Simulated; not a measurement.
{"formula": "Ga2S3", "space_group": "P6_1", "property": "infrared spectrum", "method": {"name": "r²SCAN, from the harmonic vibrations at Γ and the Born charges", "program": "dft", "known_error": "In our tests of r²SCAN on 200 measured infrared and Raman lines of 41 crystals, half of the frequencies were within 1.6% and nine in ten within 7%, soft ones worst, but no intensity was compared with a measurement."}, "notes": ["By symmetry, the optical modes are 15E2, seen in Raman spectra alone; 14A + 14E1, seen in both Raman and infrared spectra; and 15B, seen in neither.", "Only a few kinds of bond are examined in naming a mode's motion, so it may also stretch others.", "The lines are at their harmonic, transverse frequencies. Stability away from Γ wasn't calculated. Intensities are areas, averaged over directions and for a mole of the formula as it's written. A relative one has the largest as 100, and is null where symmetry forbids the line. Brackets give the direction of the field that is absorbed. Only the main shares of the kinetic energy are given.", "The remaining notes are on the crystal's structure and ground state.", "The gap in r²SCAN is typically 20 to 30% too narrow, by our tests."], "caution": "Some of these results are doubtful; see the notes after them.", "structure": {"cell": {"a": 6.477, "c": 18.14}, "sites": [["Ga", "6a", 0.0055, 0.3316, 0], ["Ga", "6a", 0.0183, 0.364, 0.6636], ["S", "6a", 0.0014, 0.3457, 0.872], ["S", "6a", 0.0149, 0.3337, 0.5363], ["S", "6a", 0.0138, 0.6744, 0.7113]], "relaxed_in": "r²SCAN", "starting_structure": "a calculated one from the Materials Cloud three-dimensional crystals database, as copied in the data set Massive Atomic Diversity"}, "values": {"infrared_active_lines": 28, "strongest_line_cm-1": 323, "its_intensity_km_per_mol": 406, "total_intensity_km_per_mol": 1607, "highest_polar_longitudinal_frequency_cm-1": 427, "lines": [{"frequency_cm-1": 45, "symmetry": "E2", "relative_intensity": null, "raman_active": true, "kinetic_energy": "Ga 60%, S 40%"}, {"frequency_cm-1": 45, "symmetry": "A (∥ c)", "relative_intensity": 0, "raman_active": true, "kinetic_energy": "Ga 58%, S 42%"}, {"frequency_cm-1": 48, "symmetry": "A (∥ c)", "relative_intensity": 0, "raman_active": true, "kinetic_energy": "Ga 60%, S 40%"}, {"frequency_cm-1": 65, "symmetry": "B", "relative_intensity": null, "raman_active": false, "kinetic_energy": "Ga 67%, S 33%"}, {"frequency_cm-1": 72, "symmetry": "E1 (⊥ c)", "relative_intensity": 0, "raman_active": true, "kinetic_energy": "Ga 60%, S 40%"}, {"frequency_cm-1": 77, "symmetry": "B", "relative_intensity": null, "raman_active": false, "kinetic_energy": "Ga 65%, S 35%"}, {"frequency_cm-1": 78, "symmetry": "E2", "relative_intensity": null, "raman_active": true, "kinetic_energy": "Ga 65%, S 35%"}, {"frequency_cm-1": 88, "symmetry": "A (∥ c)", "relative_intensity": 9, "raman_active": true, "kinetic_energy": "S 74%, Ga 26%"}, {"frequency_cm-1": 89, "symmetry": "E1 (⊥ c)", "relative_intensity": 2, "raman_active": true, "kinetic_energy": "S 58%, Ga 42%"}, {"frequency_cm-1": 104, "symmetry": "E1 (⊥ c)", "relative_intensity": 3, "raman_active": true, "kinetic_energy": "Ga 66%, S 34%"}, {"frequency_cm-1": 105, "symmetry": "A (∥ c)", "relative_intensity": 2, "raman_active": true, "kinetic_energy": "Ga 69%, S 31%"}, {"frequency_cm-1": 107, "symmetry": "E2", "relative_intensity": null, "raman_active": true, "kinetic_energy": "Ga 53%, S 47%"}, {"frequency_cm-1": 107, "symmetry": "B", "relative_intensity": null, "raman_active": false, "kinetic_energy": "Ga 54%, S 46%"}, {"frequency_cm-1": 118, "symmetry": "B", "relative_intensity": null, "raman_active": false, "kinetic_energy": "Ga 55%, S 45%"}, {"frequency_cm-1": 126, "symmetry": "E1 (⊥ c)", "relative_intensity": 2, "raman_active": true, "kinetic_energy": "S 52%, Ga 48%"}, {"frequency_cm-1": 129, "symmetry": "E2", "relative_intensity": null, "raman_active": true, "kinetic_energy": "Ga 55%, S 45%"}, {"frequency_cm-1": 136, "symmetry": "A (∥ c)", "relative_intensity": 2, "raman_active": true, "kinetic_energy": "Ga 67%, S 33%"}, {"frequency_cm-1": 140, "symmetry": "E2", "relative_intensity": null, "raman_active": true, "kinetic_energy": "Ga 62%, S 38%"}, {"frequency_cm-1": 141, "symmetry": "B", "relative_intensity": null, "raman_active": false, "kinetic_energy": "Ga 53%, S 47%"}, {"frequency_cm-1": 146, "symmetry": "E1 (⊥ c)", "relative_intensity": 0, "raman_active": true, "kinetic_energy": "Ga 68%, S 32%"}, {"frequency_cm-1": 147, "symmetry": "E2", "relative_intensity": null, "raman_active": true, "kinetic_energy": "Ga 55%, S 45%"}, {"frequency_cm-1": 150, "symmetry": "B", "relative_intensity": null, "raman_active": false, "kinetic_energy": "Ga 51%, S 49%"}, {"frequency_cm-1": 158, "symmetry": "E1 (⊥ c)", "relative_intensity": 12, "raman_active": true, "kinetic_energy": "Ga 71%, S 29%"}, {"frequency_cm-1": 159, "symmetry": "A (∥ c)", "relative_intensity": 0, "raman_active": true, "kinetic_energy": "Ga 69%, S 31%"}, {"frequency_cm-1": 166, "symmetry": "E2", "relative_intensity": null, "raman_active": true, "kinetic_energy": "Ga 54%, S 46%"}, {"frequency_cm-1": 173, "symmetry": "B", "relative_intensity": null, "raman_active": false, "kinetic_energy": "S 55%, Ga 45%"}, {"frequency_cm-1": 226, "symmetry": "E1 (⊥ c)", "relative_intensity": 1, "raman_active": true, "kinetic_energy": "S 85%"}, {"frequency_cm-1": 227, "symmetry": "A (∥ c)", "relative_intensity": 3, "raman_active": true, "kinetic_energy": "S 85%"}, {"frequency_cm-1": 245, "symmetry": "E2", "relative_intensity": null, "raman_active": true, "kinetic_energy": "S 61%, Ga 39%"}, {"frequency_cm-1": 263, "symmetry": "B", "relative_intensity": null, "raman_active": false, "kinetic_energy": "Ga 59%, S 41%"}, {"frequency_cm-1": 272, "symmetry": "E2", "relative_intensity": null, "raman_active": true, "kinetic_energy": "S 57%, Ga 43%"}, {"frequency_cm-1": 275, "symmetry": "E1 (⊥ c)", "relative_intensity": 20, "raman_active": true, "kinetic_energy": "S 58%, Ga 42%"}, {"frequency_cm-1": 278, "symmetry": "B", "relative_intensity": null, "raman_active": false, "kinetic_energy": "S 50%, Ga 50%", "motion": "stretches Ga–S"}, {"frequency_cm-1": 280, "symmetry": "A (∥ c)", "relative_intensity": 4, "raman_active": true, "kinetic_energy": "S 54%, Ga 46%"}, {"frequency_cm-1": 301, "symmetry": "A (∥ c)", "relative_intensity": 90, "raman_active": true, "kinetic_energy": "S 74%, Ga 26%", "motion": "stretches Ga–S"}, {"frequency_cm-1": 316, "symmetry": "B", "relative_intensity": null, "raman_active": false, "kinetic_energy": "S 82%, Ga 18%", "motion": "stretches Ga–S"}, {"frequency_cm-1": 320, "symmetry": "E2", "relative_intensity": null, "raman_active": true, "kinetic_energy": "S 83%, Ga 17%", "motion": "stretches Ga–S"}, {"frequency_cm-1": 321, "symmetry": "A (∥ c)", "relative_intensity": 5, "raman_active": true, "kinetic_energy": "S 83%, Ga 17%", "motion": "stretches Ga–S"}, {"frequency_cm-1": 323, "symmetry": "E1 (⊥ c)", "relative_intensity": 100, "raman_active": true, "kinetic_energy": "S 79%, Ga 21%", "motion": "stretches Ga–S"}, {"frequency_cm-1": 325, "symmetry": "E1 (⊥ c)", "relative_intensity": 38, "raman_active": true, "kinetic_energy": "S 83%, Ga 17%", "motion": "stretches Ga–S"}, {"frequency_cm-1": 331, "symmetry": "A (∥ c)", "relative_intensity": 7, "raman_active": true, "kinetic_energy": "S 75%, Ga 25%", "motion": "stretches Ga–S"}, {"frequency_cm-1": 331, "symmetry": "E2", "relative_intensity": null, "raman_active": true, "kinetic_energy": "S 83%, Ga 17%", "motion": "stretches Ga–S"}, {"frequency_cm-1": 333, "symmetry": "B", "relative_intensity": null, "raman_active": false, "kinetic_energy": "S 81%, Ga 19%", "motion": "stretches Ga–S"}, {"frequency_cm-1": 343, "symmetry": "B", "relative_intensity": null, "raman_active": false, "kinetic_energy": "S 90%", "motion": "stretches Ga–S"}, {"frequency_cm-1": 343, "symmetry": "E2", "relative_intensity": null, "raman_active": true, "kinetic_energy": "S 86%", "motion": "stretches Ga–S"}, {"frequency_cm-1": 346, "symmetry": "E1 (⊥ c)", "relative_intensity": 14, "raman_active": true, "kinetic_energy": "S 87%", "motion": "stretches Ga–S"}, {"frequency_cm-1": 348, "symmetry": "B", "relative_intensity": null, "raman_active": false, "kinetic_energy": "S 96%", "motion": "stretches Ga–S"}, {"frequency_cm-1": 352, "symmetry": "A (∥ c)", "relative_intensity": 8, "raman_active": true, "kinetic_energy": "S 92%", "motion": "stretches Ga–S"}, {"frequency_cm-1": 356, "symmetry": "E2", "relative_intensity": null, "raman_active": true, "kinetic_energy": "S 87%", "motion": "stretches Ga–S"}, {"frequency_cm-1": 364, "symmetry": "E1 (⊥ c)", "relative_intensity": 5, "raman_active": true, "kinetic_energy": "S 80%, Ga 20%", "motion": "stretches Ga–S"}, {"frequency_cm-1": 383, "symmetry": "A (∥ c)", "relative_intensity": 7, "raman_active": true, "kinetic_energy": "S 64%, Ga 36%", "motion": "stretches Ga–S"}, {"frequency_cm-1": 384, "symmetry": "B", "relative_intensity": null, "raman_active": false, "kinetic_energy": "S 69%, Ga 31%", "motion": "stretches Ga–S"}, {"frequency_cm-1": 385, "symmetry": "E2", "relative_intensity": null, "raman_active": true, "kinetic_energy": "S 68%, Ga 32%", "motion": "stretches Ga–S"}, {"frequency_cm-1": 389, "symmetry": "E1 (⊥ c)", "relative_intensity": 5, "raman_active": true, "kinetic_energy": "S 63%, Ga 37%", "motion": "stretches Ga–S"}, {"frequency_cm-1": 405, "symmetry": "A (∥ c)", "relative_intensity": 0, "raman_active": true, "kinetic_energy": "S 79%, Ga 21%", "motion": "stretches Ga–S"}, {"frequency_cm-1": 405, "symmetry": "B", "relative_intensity": null, "raman_active": false, "kinetic_energy": "S 80%, Ga 20%", "motion": "stretches Ga–S"}, {"frequency_cm-1": 406, "symmetry": "E1 (⊥ c)", "relative_intensity": 56, "raman_active": true, "kinetic_energy": "S 80%, Ga 20%", "motion": "stretches Ga–S"}, {"frequency_cm-1": 406, "symmetry": "E2", "relative_intensity": null, "raman_active": true, "kinetic_energy": "S 80%, Ga 20%", "motion": "stretches Ga–S"}]}, "measured": ["Measured on Ga2S3 (γ, F-43m): zone-centre LO phonon 10.8 THz (298 K, infrared reflectivity).", "Measured on Ga2S3 (γ, F-43m): zone-centre LO phonon 10.8 THz, or 360 cm⁻¹ (298 K, infrared reflectivity)."], "ground_state": {"method": "r²SCAN", "program": "dft", "energy_above_hull_meV_per_atom": 0, "magnetic_order": "none"}, "notes_on_the_results": {"notes": ["The second strongest line, at 301 cm⁻¹, is 90% as strong as the strongest, so a small error could make them change places.", "The Born charges, as means over directions and each element's atoms, are 2.66 for Ga and −1.77 for S. A line's dipole needn't follow from the mean Born charges, since their principal values run from −2.49 to −0.85 for S."]}, "run_times": {"this_property": ["r²SCAN DFPT Γ-point phonons, permittivity and Born charges with their ground state (30 atoms, 50 k-points, further k-points of its own for the field's response): 4.8 min on 16 vCPUs (AMD EPYC)."]}}